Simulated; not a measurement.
{"formula": "YNbO4", "space_group": "C2/c", "property": "point defect", "of": {"defect": "interstitial Nb"}, "method": {"name": "HSE06 supercell at one k-point, with the atoms held where r²SCAN left them after a search in PBEsol, and corrected for its size", "program": "VASP 6.6.1, with our DFT code for the band gap and the permittivities, and pydefect 0.10.1 for the correction", "known_error": "This sort of defect wasn't checked systematically, but donors' levels deeper than 0.1 eV were 0.3 eV from measured ones on average, and anion vacancies' 0.5 eV."}, "notes": ["Charges from +5 to −1 were calculated, in a supercell of 60 atoms whose images lie 9.8 Å apart. There, at one mean-value k-point, away from Γ, VASP relaxed 13 defect structures with PBEsol, and then, with r²SCAN, the best at each charge that the defect held. A relaxation stops, often at its first step in the second functional, once it is predicted to gain under 4 meV more in the first or 8 meV in the second, and that gain is counted. One that runs out of steps may have up to 50 meV left. The size correction (after Kumagai and Oba) uses a static permittivity of 13 to 30 by axis.", "Each charge's spin was chosen in PBEsol, at a k-point that splits degenerate levels, so a higher one may be the true one. Only its likeliest places were calculated, so a lower one may have been missed. Only the nearest neighbours are listed, so longer bonds may be left out.", "The remaining notes are on the crystal's structure and ground state.", "In a wide-gap oxide of Ti, V, Nb, Ta, Mo or W, the gap in r²SCAN is typically 0 to 15% below the measured edge of absorption, by our tests."], "caution": "Some of these results are doubtful; see the notes after them.", "values": {"host_band_gap_eV": 5.24, "stable_charges": [5, 4, 3, 2, 1, 0, -1], "transition_levels": [{"charges": "+5/+4", "above_valence_band_eV": 2.34, "below_conduction_band_eV": 2.9}, {"charges": "+4/+3", "above_valence_band_eV": 2.42, "below_conduction_band_eV": 2.82}, {"charges": "+3/+2", "above_valence_band_eV": 2.83, "below_conduction_band_eV": 2.41}, {"charges": "+2/+1", "above_valence_band_eV": 3.45, "below_conduction_band_eV": 1.79}, {"charges": "+1/0", "above_valence_band_eV": 3.6, "below_conduction_band_eV": 1.64}, {"charges": "0/-1", "above_valence_band_eV": 4.27, "below_conduction_band_eV": 0.97}]}, "structure": {"cell": {"a": 7.084, "b": 10.985, "c": 5.093, "beta": 131.81}, "sites": [["Y", "4e", 0, 0.1285, 0.25], ["Nb", "4e", 0, 0.6081, 0.25], ["O", "8f", 0.1604, 0.2896, 0.6617], ["O", "8f", 0.2469, 0.4675, 0.2017]], "relaxed_in": "r²SCAN", "starting_structure": "a measured one from the Crystallography Open Database"}, "ground_state": {"method": "r²SCAN", "program": "our DFT code", "energy_above_hull_meV_per_atom": 0, "magnetic_order": "none"}, "notes_on_the_results": {"notes": ["VASP then ran HSE06 on seven of the defect's structures and on the perfect cell, with the atoms held. Those are the states that were stable in r²SCAN or might become so, and the hybrid hasn't tested any other charge. The valence-band top is the perfect cell's highest level, moved by r²SCAN's step from its k-point to the true top, and the gap of 5.2 eV is HSE06's by our DFT code.", "As the Fermi level rises through the gap, the defect's charge goes from +5 to +4, then +3, then +2, then +1, then 0, then −1. (+5/+4) lies 2.34 eV above the valence-band top and 2.90 eV below the conduction-band bottom. (+4/+3) lies 2.42 eV above the valence-band top and 2.82 eV below the conduction-band bottom. (+3/+2) lies 2.83 eV above the valence-band top and 2.41 eV below the conduction-band bottom. (+2/+1) lies 3.45 eV above the valence-band top and 1.79 eV below the conduction-band bottom. (+1/0) lies 3.60 eV above the valence-band top and 1.64 eV below the conduction-band bottom. (0/−1) lies 4.27 eV above the valence-band top and 0.97 eV below the conduction-band bottom.", "Counting from the valence-band top, the study from r²SCAN's energies, in the same gap, has (+5/+4) at 2.40 eV; (+4/+3) at 2.46 eV; (+3/+2) at 2.83 eV; (+2/+1) at 3.33 eV; (+1/0) at 3.66 eV; (0/−1) at 4.28 eV.", "At a charge of +3, it has 6 O at 1.97 to 2.30 Å. At a charge of +2, with one unpaired electron and 81% of the atoms' spin on two Nb, it has 6 O at 2.02 to 2.19 Å. At a charge of +4, with one unpaired electron and 63% of the atoms' spin on one Nb, it has 6 O at 1.96 to 2.16 Å. At a charge of +1, it has 6 O at 2.12 to 2.19 Å. At a charge of +5, it has 6 O at 1.95 to 2.03 Å.", "Where Nb has a partly filled d or f shell, its levels are less sure, since its structures and spins are r²SCAN's, and a hybrid too can misplace such a shell. At a charge of +5 the correction for the cell's size is 3.9 eV. It takes the charge as a point, and hasn't been tested here at so high a charge, so what rests on that state is less sure than usual.", "The charges +4 and +1 are stable by 0.07 eV at most, which is within this method's error, so they may not all be stable. In such a compound of Nb, HSE06's gap may be too wide as well as too narrow, and the levels' depths err with it."]}, "run_times": {"this_property": ["Our DFT code, r²SCAN single point (12 atoms, 75 k-points): 4 s on 4 vCPUs (Intel Xeon).", "Our DFT code, HSE06 single point with band energies (12 atoms, 45 k-points, bands at 6 k-points): 35 s on 16 vCPUs (Intel Xeon).", "Our DFT code, r²SCAN single point with band energies (12 atoms, 128 k-points, bands at 4 k-points): 9 s on 4 vCPUs (Intel Xeon).", "Our DFT code, r²SCAN DFPT Γ-point phonons, permittivity and Born charges with their ground state (12 atoms, 75 k-points): 2.4 min on 16 vCPUs (Intel Xeon).", "pydefect, finite-size charge corrections, 24 runs: 2 to 3 s each on 4 vCPUs, summing to 49 s.", "Its runs, timed or not, include those on the perfect crystal, and the semilocal search for the defect's structures."]}}